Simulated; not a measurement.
{"formula": "Ag3OsCl8", "space_group": "C222", "property": "orbital make-up of the electronic states", "method": {"name": "r²SCAN+rVV10, with Löwdin's projections of the states", "program": "our DFT code", "known_error": "In our tests on 61 crystals, our DFT code and VASP agreed within 0.05 eV on a centre and 1 point on a share nine times in ten, but another choice of orbitals often changes a share by 10 to 60% of itself, and typically moves a centre by 0.1 eV, or by 0.3 for an early metal's d and 0.7 for a metal's p."}, "notes": ["Our DFT code projects the states on free atoms' orbitals, made orthogonal by Löwdin's method, and our own script averages over energy, so counts and shares are approximate.", "A shell's centre is the mean energy of the middle 80% of its filled states, over all its element's atoms, and its marks are the means around their 10% and 90% points. Its count includes its share of the bonds, so a formally empty shell has one too.", "Energies are from the valence-band top, and states are counted down to −12 eV, or −17 for Cl 3p. A shell may have gaps between its marks, so its centre is a mean and needn't be a level. Weight in a distant band can pull a mark far out, and the centre too.", "The shares of the highest filled and the lowest empty state are means over any states that are degenerate with them. Those within 0.3 eV can differ, since a flatter band nearby can outweigh that state.", "The rest of the states lies in shells that aren't named, such as most elements' outer s, or in no orbital, as between the atoms. Most metals' empty p shells aren't projected on, so their neighbours' counts and shares take in part of that weight.", "These states are calculated without spin–orbit coupling, which would split Os 5d, and could mix or swap the make-up of the band edges.", "The remaining notes are on the crystal's structure and ground state.", "The ground state's two gaps alone don't show whether spin–orbit coupling has inverted the bands.", "Without a U, the gap in r²SCAN+rVV10 of a compound with moments on an open d shell can be several times too narrow.", "The magnetic orders were compared without spin–orbit coupling, which is strong on Os, and can change which is lowest.", "r²SCAN+rVV10 can choose the wrong magnetic order, or give one to a crystal that really has none."], "structure": {"cell": {"a": 7.044, "b": 10.63, "c": 7.894}, "sites": [["Ag", "2a", 0, 0, 0], ["Ag", "4k", 0.25, 0.25, 0.7657], ["Os", "2d", 0, 0, 0.5], ["Cl", "4g", 0, 0.2325, 0], ["Cl", "4h", 0, 0.219, 0.5], ["Cl", "8l", 0.2345, -0.0033, 0.7063]], "relaxed_in": "r²SCAN+rVV10", "starting_structure": "a calculated one from the Alexandria database"}, "values": {"filled_shells": {"Ag 4d": {"electrons_per_atom": 9.8, "centre_eV": -2.59, "lower_mark_eV": -4.3, "upper_mark_eV": -1.1}, "Os 5d": {"electrons_per_atom": 6.0, "centre_eV": -3.97, "lower_mark_eV": -5.9, "upper_mark_eV": -0.8}, "Cl 3p": {"electrons_per_atom": 5.4, "centre_eV": -3.41, "lower_mark_eV": -5.6, "upper_mark_eV": -1.1}}, "shares_within_0.3_eV_of_the_valence_band_top_percent": {"Cl 3p": 49, "Ag 4d": 34, "Os 5d": 14, "the rest": 3}, "shares_within_0.3_eV_of_the_conduction_band_bottom_percent": {"Os 5d": 51, "Cl 3p": 36, "Ag 4d": 10, "the rest": 3}, "shares_of_the_highest_filled_state_percent": {"Cl 3p": 39, "Os 5d": 39, "Ag 4d": 20, "the rest": 2}, "shares_of_the_lowest_empty_state_percent": {"Os 5d": 59, "Cl 3p": 32, "Ag 4d": 5, "the rest": 4}}, "ground_state": {"method": "r²SCAN+rVV10", "program": "our DFT code", "energy_above_hull_meV_per_atom": 39, "magnetic_order": "antiferromagnetic"}, "run_times": {"this_property": ["Our DFT code, r²SCAN+rVV10 single point with density of states (24 atoms, 6×6×6 k-mesh, 10×10×10 k-mesh for the density of states, spin-polarised): 7.4 min on 16 vCPUs (Intel Xeon)."]}}